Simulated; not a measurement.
{"formula": "Ta2NiS4", "space_group": "P-3m1", "property": "one free layer's structure and bands, and the energy to peel it off the crystal", "method": {"name": "r²SCAN+rVV10", "program": "dft", "known_error": "Layers with moments or a Hubbard U are all but untested against measurement, and in our tests of r²SCAN+rVV10 on others its exfoliation energies lay within the wide scatter of measurements for three crystals and 35% under the one measurement for a fourth, and of gapless layers only graphene has been compared, whose work function it put 0.3 eV too low."}, "notes": ["The layer's values leave out spin–orbit coupling.", "The free layer keeps the order of spins that it has within the crystal, and no other was tried.", "r²SCAN can give a metal moments that the real one lacks, so the layer's may be false, and so may the bands that it has with them.", "The crystal's spins or orbitals distort it. The bulk structure given here averages that out, but the layer keeps it, and its strain and contacts are counted from the distorted crystal.", "The shortest contact between the crystal's layers is S–S.", "The layer was relaxed with about 14 Å of vacuum between its images, keeping its symmetry, and wasn't tested for distortions or unstable vibrations. Its cell is converged to about 0.3% by its stress, with any steps made between relaxations in fixed cells.", "The space group and the ground state are the bulk crystal's, as are the sizes of the errors in the later notes, though their warnings about the method hold for the layer too.", "The remaining notes are on the crystal's structure and ground state.", "Without a U, r²SCAN+rVV10 can turn an insulating sulfide or selenide with moments into a metal, as r²SCAN did GaV₄S₈ in our tests, though most such metals had no gap in HSE06 either.", "r²SCAN+rVV10 can give a metal moments that are too large, or that the real one lacks, and can choose the wrong order."], "caution": "The crystal's structure or ground state is in some doubt; see the notes after the results.", "values": {"exfoliation_energy_meV_per_Å2": 25.1, "exfoliation_energy_meV_per_atom": 35, "layer_band_gap_eV": 0.0, "layer_states_at_fermi_level_per_eV_per_atom": 0.18, "layer_work_function_eV": 5.75, "layer_magnetic_order": "antiferromagnetic", "layer_thickness_between_outermost_nuclei_Å": 9.02, "layer_strain_when_freed_percent": 0.0, "layer_spacing_in_the_crystal_Å": 11.99, "shortest_contact_between_layers_Å": 3.55}, "structure": {"free_layer": {"layer_group_in_its_standard_setting": "p2_1/m11", "cell": {"a": 3.343, "b": 11.532, "gamma": 90.0}, "columns": ["element", "x", "y", "height_Å", "moment_within_its_sphere_μB"], "atoms": [["Ni", 0.75, 0.1301, -0.023, -0.87], ["Ni", 0.75, 0.6301, -0.023, 0.87], ["Ni", 0.25, 0.3699, 0.023, 0.87], ["Ni", 0.25, 0.8699, 0.023, -0.87], ["Ta", 0.75, 0.1261, -2.973, -0.01], ["Ta", 0.75, 0.6261, -2.973, 0.01], ["Ta", 0.25, 0.3791, -2.958, 0.0], ["Ta", 0.25, 0.8791, -2.958, 0.0], ["Ta", 0.75, 0.1209, 2.958, 0.0], ["Ta", 0.75, 0.6209, 2.958, 0.0], ["Ta", 0.25, 0.3739, 2.973, 0.01], ["Ta", 0.25, 0.8739, 2.973, -0.01], ["S", 0.75, 0.4604, -4.508, 0.01], ["S", 0.75, 0.9604, -4.508, -0.01], ["S", 0.25, 0.2114, -4.502, 0.0], ["S", 0.25, 0.7114, -4.502, 0.0], ["S", 0.25, 0.211, -1.414, -0.02], ["S", 0.25, 0.711, -1.414, 0.02], ["S", 0.75, 0.4601, -1.367, 0.09], ["S", 0.75, 0.9601, -1.367, -0.09], ["S", 0.25, 0.0399, 1.367, -0.09], ["S", 0.25, 0.5399, 1.367, 0.09], ["S", 0.75, 0.289, 1.414, 0.02], ["S", 0.75, 0.789, 1.414, -0.02], ["S", 0.75, 0.2886, 4.502, 0.0], ["S", 0.75, 0.7886, 4.502, 0.0], ["S", 0.25, 0.0396, 4.508, -0.01], ["S", 0.25, 0.5396, 4.508, 0.01]], "relaxed_in": "r²SCAN+rVV10"}, "bulk_crystal": {"cell": {"a": 3.336, "c": 11.994}, "sites": [["Ni", "1a", 0, 0, 0], ["Ta", "2c", 0, 0, 0.2477], ["S", "2d", "1/3", "2/3", 0.116], ["S", "2d", "1/3", "2/3", 0.3758]], "relaxed_in": "r²SCAN+rVV10", "starting_structure": "a calculated one from the Materials Project"}}, "ground_state": {"method": "r²SCAN+rVV10", "program": "dft", "energy_above_hull_meV_per_atom": 66, "magnetic_order": "antiferromagnetic"}, "notes_on_the_results": {"notes": ["The cell given is the layer's magnetic one, with 2 times the area of its chemical cell.", "The remaining notes are on the crystal's structure and ground state.", "In its magnetic order, a distortion strains the crystal by up to 0.3% and shifts atoms by up to 0.06 Å, which is averaged out in the structure that is given."]}, "run_times": {"this_property": ["r²SCAN+rVV10 single point, 9 runs (28 atoms, spin-polarised): from 22 s (85 k-points, cell with vacuum) to 3.4 min (510 k-points) on 16 vCPUs, summing to 18 min.", "r²SCAN+rVV10 single point, 2 runs (28 atoms, spin-polarised): 4 s (85 k-points, cell with vacuum) and 9 s (510 k-points) on one H100 GPU.", "r²SCAN+rVV10 relaxation in a fixed cell, 3 runs (28 atoms, 85 k-points, spin-polarised, cell with vacuum, 5 steps): 42 to 58 s each on 16 vCPUs (AMD EPYC), summing to 2.6 min.", "r²SCAN+rVV10 single point with band energies (28 atoms, 85 k-points, bands at 76 k-points, spin-polarised, cell with vacuum): 94 s on 16 vCPUs (AMD EPYC).", "Together these used 6.0 vCPU-hours and 13 s of an H100."]}}